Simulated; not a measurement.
{"formula": "K3Mo10O30", "space_group": "C2/m", "property": "sound speeds, the Debye temperature, and rough estimates of the thermal conductivity", "method": {"name": "Christoffel's equation for sound, starting from the crystal as relaxed in vdW-DF3-opt2", "program": "VASP 6.6.1", "run_in": "vdW-DF3-opt2", "by_quantity": ["Debye temperature, longitudinal speed of sound, transverse speed of sound: vdW-DF3-opt2, from the elastic constants"], "in_general": "The elastic constants, from strained cells in the ground state's own method, give the speeds and the Debye temperature. Cahill's model gives the conductivity of a glass, and Slack's formula a rough one for the crystal, with no scattering calculated and the anharmonicity guessed from Poisson's ratio. In our test on 51 measured crystals, with r²SCAN's elastic constants, Slack's was typically off by a factor of 2.6, either way. The ground state's own program gives the stresses. Our own scripts fit the elastic constants to them, and apply the published formulas."}, "caution": "Some of these results are doubtful; see the notes after them.", "values": {"longitudinal_sound_speed_of_a_polycrystal_in_km/s": 4.91, "shear_sound_speed_of_a_polycrystal_in_km/s": 2.93, "Debye_mean_of_the_sound_speeds_in_km/s": 2.97, "highest_sound_speed_in_any_direction_in_km/s": 7.83, "lowest_sound_speed_in_any_direction_in_km/s": 2.1, "acoustic_impedance_of_a_polycrystal_in_MRayl": 21.0, "Debye_temperature_from_the_elastic_constants_in_K": 367, "least_lattice_thermal_conductivity_at_300_K_by_Cahill's_model_in_W/(m_K)": 0.93, "lattice_thermal_conductivity_at_300_K_by_Slack's_formula_in_W/(m_K)": null}, "structure": {"cell": {"a": 18.245, "b": 7.557, "c": 9.9, "beta": 117.8}, "sites": [["K", "2a", 0, 0, 0], ["K", "4i", 0.3146, 0, 0.7814], ["Mo", "4i", 0.2731, 0, 0.3263], ["Mo", "8j", 0.0804, 0.2452, 0.4569], ["Mo", "8j", 0.1377, 0.2507, 0.8464], ["O", "4e", 0.25, 0.25, 0], ["O", "4i", 0.0806, 0, 0.4878], ["O", "4i", 0.1411, 0, 0.831], ["O", "4i", 0.1799, 0, 0.1636], ["O", "4i", 0.2496, 0, 0.4756], ["O", "4i", 0.3446, 0, 0.1887], ["O", "4i", 0.4122, 0, 0.5073], ["O", "8j", 0.0376, 0.2532, 0.6466], ["O", "8j", 0.0873, 0.2821, 0.952], ["O", "8j", 0.1018, 0.2477, 0.307], ["O", "8j", 0.1862, 0.2571, 0.6607]], "relaxed_in": "vdW-DF3-opt2", "starting_structure": "a measured one from the Crystallography Open Database"}, "notes_on_the_results": {"notes": ["Sound, from the elastic constants by VASP's vdW-DF3-opt2: in a polycrystal 4.91 km/s lengthwise and 2.93 in shear, from a bulk modulus of 54.0 GPa, a shear modulus of 36.8 GPa and a density of 4.28 g/cm³. Its acoustic impedance is 21.0 MRayl.", "The three waves' speeds in km/s are 3.84, 2.71 and 2.58 along a; 7.83, 3.24 and 2.41 along b; 4.03, 2.61 and 2.58 along c. Over all directions they range from 2.10 to 7.83.", "Debye temperature: 367 K, from a mean speed of 2.97 km/s, which is over the single crystal's directions and weights the slowest waves most.", "Cahill's model gives 0.93 W/(m K) at 300 K for the conductivity that its lattice would have as a glass, which is roughly the least that it could have.", "In vdW-DF3-opt2 it is a metal, whose electrons carry and scatter heat, so Slack's estimate is left out.", "A strain moves atoms by up to 0.12 Å, so a constant may depend on the strain's size."]}, "run_times": {"this_calculation": ["The learned potential PET-OMat, finite-difference Hessian to precondition DFT's relaxation, 9 runs (43 atoms): 15 to 23 s each on 4 vCPUs (AMD EPYC), summing to 2.8 min.", "VASP, vdW-DF3-opt2 relaxation in a fixed cell for the elastic constants, 9 runs (43 atoms, 294 k-points): from 2.4 h (4 steps) to 8.2 h (8 steps) on 32 vCPUs (AMD EPYC), summing to 42 h.", "VASP, vdW-DF3-opt2 single point for the elastic constants (43 atoms, 294 k-points): 49 min on 32 vCPUs (AMD EPYC).", "Together these used 1381 vCPU-hours."]}}